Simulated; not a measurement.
{"formula": "SrTiO3", "space_group": "Pm-3m", "property": "a dopant's or impurity's charge states, levels and formation energy", "of": {"defect": "Cr on Sr's site"}, "series": ["Guests on Sr's site in SrTiO3 (Pm-3m)", "Cr on Sr's site in different crystals"], "results": {"r²SCAN": {"method": {"name": "r²SCAN supercell at one k-point, searched from several starting structures in PBEsol, corrected for its size, and set against HSE06's band edges, with the energies of the states that are stable or nearly so from a larger supercell of 130 atoms", "program": "VASP 6.6.1 for the supercells and the alignment of the band edges, and our DFT code for the host's permittivities, gap in HSE06 and competing phases, with our own scripts for the search, the relaxations and the size correction", "known_error": "As it's run here, against 45 measured levels of 3d metals on a site (19 in Si or Ge), this method was 0.21 eV off on average, or 17% of the gap (101% at worst), and mostly too high, where guessing mid-gap is 24% off. Any that it didn't find in the gap (8) count as at its edge. That missed our pass mark, since it often mistook the change from one guest to another. As it's run here, 30 levels of 3d metals were 0.19 eV from measured ones on average, or 22% of their mean depth, and mostly too high. Any that it didn't find in the gap (1) count as at its edge. The tests of the method as it's run here weren't blind: the calculation, and our rules for which values count, were refined after results on those cases had been seen, though nothing was fitted to them. With earlier builds and no larger supercell, a blind test passed our mark on 28 levels of Ti to Cu, nearly all in tetrahedral semiconductors, whose depths were 0.18 eV from measured ones on average (21% of the mean depth), though both in gaps of over 3.5 eV were 0.8 eV too high. Formation energies were checked only for 8 interstitial 3d metals in Si, and were 0.43 eV (16%) from measured ones on average, and mostly too low.", "formation_energies": "They are VASP's, all lowered by 0.06 eV, which is our DFT code's difference from it on single points at a charge of +1, each with its own elements. That is because VASP's PAW files here are lighter. At a charge of +4 the shifted energy still lies about 0.17 eV above our DFT code's."}, "values": {"host_band_gap_in_HSE06_eV": 3.33, "stable_charges": [4, 3, 1, 0], "further_charges_may_be_stable": true, "transition_levels": [{"charges": "+4/+3", "above_valence_band_eV": 0.49, "below_conduction_band_eV": 2.84}, {"charges": "+3/+1", "above_valence_band_eV": 1.26, "below_conduction_band_eV": 2.07}, {"charges": "+1/0", "above_valence_band_eV": 3.12, "below_conduction_band_eV": 0.21}], "formation_energy_with_fermi_level_at_valence_band_top_eV": {"+4": -4.67, "+3": -4.17, "+2": -2.77, "+1": -1.65, "0": 1.48}, "formation_energy_with_fermi_level_in_mid_gap_eV": 0.02, "growth_for_these_energies": {"favours_the_defect": "most", "chemical_potentials_from_elements_at_0_K_eV": {"Cr": 0.0, "Sr": -3.12}, "in_equilibrium_with": ["elemental Cr", "solid Cr₂O₃ from the Materials Project", "solid SrTi₁₁O₂₀ from the Materials Project"]}, "unpaired_electrons": {"+4": 0, "+3": 1, "+1": 3, "0": 4}, "capture_of_a_carrier": {"charge_before": 3, "captures": "electron", "zero_phonon_line_eV": 1.93, "relaxation_energy_eV": null, "mean_phonon_energy_meV": null, "huang_rhys_factor": null, "classical_barrier_to_nonradiative_capture_eV": null, "emission_peak_if_radiative_eV": null, "emission_width_at_300_K_eV": null}}, "bader_charges": {"method": "Bader's partition of r²SCAN's density in our DFT code, on VASP's structures and spins, in units of e. They are usually much smaller than formal charges.", "by_the_cell's_charge": {"+4": {"guest": 2.21, "atom_that_it_replaces": 1.63, "nearest_neighbours": [{"element": "O", "count": 5, "mean_charge": -1.04, "in_the_perfect_crystal": -1.32}]}, "+3": {"guest": 2.08, "atom_that_it_replaces": 1.63, "nearest_neighbours": [{"element": "O", "count": 2, "mean_charge": -0.93, "in_the_perfect_crystal": -1.32}]}, "+1": {"guest": 1.8, "atom_that_it_replaces": 1.63, "nearest_neighbours": [{"element": "O", "count": 5, "mean_charge": -1.29, "in_the_perfect_crystal": -1.32}]}, "0": {"guest": 1.47, "atom_that_it_replaces": 1.63, "nearest_neighbours": [{"element": "O", "count": 5, "mean_charge": -1.33, "in_the_perfect_crystal": -1.32}]}}}, "second_code": {"method": "Our DFT code repeated the stable states in r²SCAN as single points on VASP's structures and spins, with its own PAW files and its own energies of the elements. It then searched each for a lower electronic state, with the spin free and the atoms held. The structures, the band edges, any change in a larger supercell and any hydrogen-like estimate are taken from the first calculation, so those aren't checked.", "levels_above_valence_band": {"(+4/+3)": {"VASP_eV": 0.49, "dft_eV": 0.52, "difference_as_percent_of_the_gap": 0.8}, "(+3/+1)": {"VASP_eV": 1.26, "dft_eV": 1.34, "difference_as_percent_of_the_gap": 2.2}, "(+1/0)": {"VASP_eV": 3.12, "dft_eV": 3.2, "difference_as_percent_of_the_gap": 2.2}}, "formation_energy_from_the_elements_in_mid_gap": {"VASP_eV": 3.21, "dft_eV": 3.14, "difference_as_percent": -2.0}, "search_by_charge": {"+4": "It found no state more than 0.05 eV lower.", "+3": "It found no state more than 0.05 eV lower.", "+1": "It found no state more than 0.05 eV lower.", "0": "It found no state more than 0.05 eV lower."}}, "g0w0": {"method": "Our DFT code ran G₀W₀ from r²SCAN, without spin–orbit coupling, on the host's own cell, with a k-mesh of 4×4×4, and on the defect's closed shells, with the supercell's 60 sites and one k-point. A closed shell's quasiparticle gives the level with the atoms held, and our own code corrects that for the cell's size, taking its charge as a point. VASP's energy of the relaxation that follows is added where an electron leaves, and subtracted where one arrives. A level that takes several electrons at once is the mean of its steps. These levels weren't converged in the cell's size or checked against measurements, and a d or f level can depend strongly on the functional from which G₀W₀ starts.", "host's_gap_eV": 3.41, "levels": {"(+4/+3)": {"r²SCAN's_level_as_percent_of_HSE06's_gap": 15, "G₀W₀'s_level_above_its_valence_band_eV": 0.2, "as_percent_of_its_gap": 6, "steps": [{"from_charge": 4, "to_charge": 3, "G₀W₀'s_level_with_the_atoms_held_eV": 1.19, "r²SCAN's_relaxation_energy_eV": 0.89, "change_in_a_larger_supercell_eV": -0.11}]}}}}, "HSE06": {"method": {"name": "HSE06 supercell at one k-point, with the atoms relaxed from where r²SCAN left them after a search in PBEsol, and corrected for its size, with r²SCAN's changes of energy in a larger supercell of 130 atoms", "program": "Our DFT code, after the semilocal runs in VASP 6.6.1, with our own scripts for the search, the relaxations and the size correction", "known_error": "As it's run here, against 45 measured levels of 3d metals on a site (19 in Si or Ge), this method was 0.18 eV off on average, or 16% of the gap (101% at worst), where guessing mid-gap is 24% off. Any that it didn't find in the gap (7) count as at its edge. That missed our pass mark, since it often mistook the change from one guest to another. As it's run here, 30 levels of 3d metals were 0.18 eV from measured ones on average, or 21% of their mean depth. Any that it didn't find in the gap (5) count as at its edge. The tests of the method as it's run here weren't blind: the calculation, and our rules for which values count, were refined after results on those cases had been seen, though nothing was fitted to them."}, "values": {"host_band_gap_eV": 3.33, "stable_charges": [3, 1, 0], "further_charges_may_be_stable": true, "transition_levels": [{"charges": "+3/+1", "above_valence_band_eV": 1.06, "below_conduction_band_eV": 2.27}, {"charges": "+1/0", "above_valence_band_eV": 2.93, "below_conduction_band_eV": 0.4}]}}, "DD-RSH-CAM": {"method": {"name": "DD-RSH-CAM supercell at one k-point, with the atoms relaxed from where r²SCAN left them after a search in PBEsol, and corrected for its size, with r²SCAN's changes of energy in a larger supercell of 130 atoms", "program": "Our DFT code, after the semilocal runs in VASP 6.6.1, with our own scripts for the search, the relaxations and the size correction", "known_error": "As it's run here, against 42 measured levels of 3d metals on a site (19 in Si or Ge), this method was 0.23 eV off on average, or 19% of the gap (89% at worst), where guessing mid-gap is 24% off. Any that it didn't find in the gap (7) count as at its edge. That missed our pass mark, since it often mistook the change from one guest to another. It gave no value for 3 more. As it's run here, 27 levels of 3d metals were 0.44 eV from measured ones on average, or 51% of their mean depth. We count that as a miss. Any that it didn't find in the gap (7) count as at its edge. It gave no value for 3 more, which may be the harder ones. The tests of the method as it's run here weren't blind: the calculation, and our rules for which values count, were refined after results on those cases had been seen, though nothing was fitted to them."}, "values": {"host_band_gap_eV": 4.27, "stable_charges": [3, 1, 0], "further_charges_may_be_stable": true, "transition_levels": [{"charges": "+3/+1", "above_valence_band_eV": 0.91, "below_conduction_band_eV": 3.35}, {"charges": "+1/0", "above_valence_band_eV": 3.28, "below_conduction_band_eV": 0.99}]}}}, "agreement": "The functionals r²SCAN, HSE06 and DD-RSH-CAM agree that this defect can turn positive (a donor level), but not on its charges: in r²SCAN it is stable at a charge of +4, +3, +1 and 0; in HSE06 and DD-RSH-CAM at +3, +1 and 0. A level counts here however deep it is, and needn't dope the crystal. Further charges may be stable in each. Of the levels that can be compared, (+3/+1) differs most: r²SCAN, HSE06 and DD-RSH-CAM put it 38%, 32% and 21% of the way up their gaps, and differ by 17% of the gap. These results aren't independent: the hybrids start from r²SCAN's structures and spins, or from each other's, and try no other charge, and r²SCAN takes HSE06's band edges.", "formation_energy_from_the_elements_in_mid_gap": {"about": "The guest comes from its element at 0 K, and any atom that it replaces returns to its own, so no compound limits their chemical potentials. The Fermi level is in the middle of HSE06's gap, and each method has its own lowest charge there. The elements have r²SCAN's structures and magnetic orders in each method, but for weak moments and moves worth under 0.05 eV, and any change that r²SCAN found in a larger supercell is added in each. Unless it's noted otherwise, the r²SCAN and rev-vdW-DF2 values are VASP's, shifted by our DFT code's difference from it on single points in r²SCAN. The HSE06 value comes from the same code and supercells as its levels, with no dispersion forces. The rev-vdW-DF2 value comes from single points in VASP on r²SCAN's structures and spins, at each charge within 0.5 eV of the lowest in r²SCAN. HSE06's and rev-vdW-DF2's formation energies haven't been checked against measurements. HSE06's value rests on elemental Cr, and a hybrid is poorly suited to a magnetic metal.", "r²SCAN": {"program": "VASP, shifted towards our DFT code", "charge": 1, "energy_eV": 3.14}, "HSE06": {"program": "our DFT code", "charge": 1, "energy_eV": 2.66, "by_charge_with_fermi_level_at_valence_band_top_eV": {"+3": -1.12, "+1": 0.99, "0": 3.93}}, "rev-vdW-DF2": {"program": "VASP, shifted towards our DFT code", "charge": 1, "energy_eV": 3.74}, "agreement": {"on_the_sign": "they agree", "spread_eV": 1.08, "spread_as_percent_of_the_mean_size": 34}}, "explaining_quantities": {"about": "These are for the first supercell, and the charges that came out stable, except those whose energy is only an estimate. Each functional relaxes from the last one's structure, and stops once it's predicted to gain under 8 meV more (16 in r²SCAN, after its first step), so distances may be a few hundredths of an Å off its own minimum, or still the last one's. One k-point can split bonds that should be equal, by as much as 6% for a soft centre in a narrow gap, and so a splitting of that size doesn't show a real distortion. A guest's move off its site may be false too. Orbitals are Kohn–Sham ones at the supercell's one k-point, which misses the band edges, and count from that functional's own valence-band top with no correction for the cell's charge, so they aren't transition levels. The nearest atoms needn't all be bonded.", "host_band_edges_on_r²SCAN's_structure_with_the_mean_potentials_aligned": {"r²SCAN": {"valence_band_top_eV": 0.0, "conduction_band_bottom_eV": 2.24}, "HSE06": {"valence_band_top_eV": -0.7, "conduction_band_bottom_eV": 2.63}}, "r²SCAN": {"moments_and_shares": "within VASP's atomic spheres", "nearest_atoms_of_the_replaced_atom_Å": {"O": [2.76, 2.76, 2.76, 2.76, 2.76, 2.76, 2.76, 2.76, 2.76, 2.76, 2.76, 2.76]}, "by_charge": {"+4": {"nearest_atoms_Å": {"O": [1.54, 1.77, 1.79, 1.85, 1.85, 3.15, 3.16], "Sr": [3.0], "Ti": [3.02, 3.03, 3.04, 3.05]}, "guest_off_its_site_Å": 1.19, "largest_move_of_a_host_atom_Å": 2.73, "the_cell's_moment_μB": 0, "highest_filled_orbital": {"eV": -0.34, "percent_on_the_guest": 0}, "lowest_empty_orbital": {"eV": 0.31, "percent_on_the_guest": 77}}, "+3": {"nearest_atoms_Å": {"O": [1.54, 1.87, 1.87, 1.89, 1.89, 3.14, 3.14], "Ti": [3.0, 3.01, 3.02, 3.02], "Sr": [3.02]}, "guest_off_its_site_Å": 1.15, "largest_move_of_a_host_atom_Å": 2.69, "the_cell's_moment_μB": 1, "moment_on_the_guest_μB": 1.06, "highest_filled_orbital": {"eV": -0.06, "percent_on_the_guest": 73}, "lowest_empty_orbital": {"eV": 2.5, "percent_on_the_guest": 52}}, "+1": {"nearest_atoms_Å": {"O": [1.89, 2.01, 2.01, 2.02, 2.03, 3.18, 3.2], "Ti": [2.74, 2.75, 3.47], "Sr": [3.32, 3.32]}, "guest_off_its_site_Å": 1.05, "largest_move_of_a_host_atom_Å": 0.45, "the_cell's_moment_μB": 3, "moment_on_the_guest_μB": 2.63, "highest_filled_orbital": {"eV": 0.17, "percent_on_the_guest": 71}, "lowest_empty_orbital": {"eV": 2.61, "percent_on_the_guest": 23}}, "0": {"nearest_atoms_Å": {"O": [2.08, 2.09, 2.1, 2.1, 2.24, 3.12, 3.12, 3.4, 3.43], "Ti": [2.82, 2.82], "Sr": [3.42]}, "guest_off_its_site_Å": 0.85, "largest_move_of_a_host_atom_Å": 0.4, "the_cell's_moment_μB": 4, "moment_on_the_guest_μB": 3.27, "highest_filled_orbital": {"eV": 2.08, "percent_on_the_guest": 78}, "lowest_empty_orbital": {"eV": 2.66, "percent_on_the_guest": 1}}}}, "HSE06": {"moments_and_shares": "Hirshfeld's and Voronoi's, in our DFT code", "nearest_atoms_of_the_replaced_atom_Å": {"O": [2.76, 2.76, 2.76, 2.76, 2.76, 2.76, 2.76, 2.76, 2.76, 2.76, 2.76, 2.76]}, "by_charge": {"+3": {"nearest_atoms_Å": {"O": [1.51, 1.86, 1.87, 1.88, 1.88, 3.15, 3.15], "Ti": [3.01, 3.01, 3.03, 3.03], "Sr": [3.03]}, "guest_off_its_site_Å": 1.16, "largest_move_of_a_host_atom_Å": 2.7, "the_cell's_moment_μB": 1, "moment_on_the_guest_μB": 1.07, "highest_filled_orbital": {"eV": -0.36, "percent_on_the_guest": 0}, "lowest_empty_orbital": {"eV": 3.87, "percent_on_the_guest": 35}}, "+1": {"nearest_atoms_Å": {"O": [1.87, 2.0, 2.01, 2.01, 2.02, 3.19, 3.21], "Ti": [2.76, 2.76, 3.46], "Sr": [3.33, 3.33]}, "guest_off_its_site_Å": 1.04, "largest_move_of_a_host_atom_Å": 0.47, "the_cell's_moment_μB": 3, "moment_on_the_guest_μB": 2.78, "highest_filled_orbital": {"eV": -0.37, "percent_on_the_guest": 34}, "lowest_empty_orbital": {"eV": 3.87, "percent_on_the_guest": 12}}, "0": {"nearest_atoms_Å": {"O": [2.1, 2.11, 2.11, 2.11, 2.24, 3.11, 3.13, 3.4, 3.41], "Ti": [2.85, 2.86, 3.41]}, "guest_off_its_site_Å": 0.83, "largest_move_of_a_host_atom_Å": 0.4, "the_cell's_moment_μB": 4, "moment_on_the_guest_μB": 3.61, "highest_filled_orbital": {"eV": 1.71, "percent_on_the_guest": 72}, "lowest_empty_orbital": {"eV": 3.91, "percent_on_the_guest": 0}}}}, "DD-RSH-CAM": {"moments_and_shares": "Hirshfeld's and Voronoi's, in our DFT code", "nearest_atoms_of_the_replaced_atom_Å": {"O": [2.76, 2.76, 2.76, 2.76, 2.76, 2.76, 2.76, 2.76, 2.76, 2.76, 2.76, 2.76]}, "by_charge": {"+3": {"nearest_atoms_Å": {"O": [1.5, 1.85, 1.86, 1.86, 1.86, 3.15, 3.15], "Ti": [3.01, 3.01, 3.02, 3.03], "Sr": [3.02]}, "guest_off_its_site_Å": 1.18, "largest_move_of_a_host_atom_Å": 2.7, "the_cell's_moment_μB": 1, "moment_on_the_guest_μB": 1.25, "highest_filled_orbital": {"eV": -0.34, "percent_on_the_guest": 0}, "lowest_empty_orbital": {"eV": 4.74, "percent_on_the_guest": 40}}, "+1": {"nearest_atoms_Å": {"O": [1.86, 2.0, 2.01, 2.01, 2.02, 3.18, 3.2], "Ti": [2.76, 2.76, 3.47], "Sr": [3.33, 3.34]}, "guest_off_its_site_Å": 1.05, "largest_move_of_a_host_atom_Å": 0.46, "the_cell's_moment_μB": 3, "moment_on_the_guest_μB": 2.83, "highest_filled_orbital": {"eV": -0.39, "percent_on_the_guest": 0}, "lowest_empty_orbital": {"eV": 4.8, "percent_on_the_guest": 3}}, "0": {"nearest_atoms_Å": {"O": [2.14, 2.14, 2.14, 2.15, 2.25, 3.08, 3.09, 3.37, 3.38, 3.38], "Ti": [2.87, 2.87]}, "guest_off_its_site_Å": 0.8, "largest_move_of_a_host_atom_Å": 0.36, "the_cell's_moment_μB": 4, "moment_on_the_guest_μB": 3.69, "highest_filled_orbital": {"eV": 1.06, "percent_on_the_guest": 64}, "lowest_empty_orbital": {"eV": 4.81, "percent_on_the_guest": 0}}}}}, "structure": {"host": {"relaxed_in": "r²SCAN", "relaxed_by": "our DFT code", "cell": {"a": 3.907}, "sites": [["Sr", "1a", 0, 0, 0], ["Ti", "1b", 0.5, 0.5, 0.5], ["O", "3c", 0, 0.5, 0.5]], "starting_structure": "a measured one from the Crystallography Open Database"}, "defect_in_r²SCAN": {"supercell_vectors_Å": [[3.907, 7.813, 3.907], [3.907, 3.907, -7.813], [-3.907, 7.813, -3.907]], "the_16_nearest_atoms_from_the_guest_by_charge_Å": {"+4": [["O", -0.06, -1.54, 0.04], ["O", 1.69, 0.51, 0.03], ["O", -0.03, 0.52, -1.71], ["O", -0.07, 0.55, 1.76], ["O", -1.75, 0.59, 0.06], ["Sr", 0.0, 3.0, -0.02], ["Ti", 2.04, 0.83, -2.06], ["Ti", -2.09, 0.8, -2.04], ["Ti", 2.03, 0.82, 2.1], ["Ti", -2.05, 0.93, 2.05], ["O", -2.15, -1.22, -1.96], ["O", 1.98, -1.21, 2.15], ["O", 2.11, -1.22, -2.12], ["O", 1.82, 2.66, -1.8], ["O", 2.04, -3.14, 0.0], ["O", 1.9, 2.66, 1.84]], "+3": [["O", 0.06, 1.53, -0.05], ["O", -1.77, -0.6, 0.01], ["O", -0.01, -0.6, 1.77], ["O", 0.03, -0.64, -1.77], ["O", 1.77, -0.66, -0.03], ["Ti", 2.02, -0.84, 2.06], ["Ti", 2.01, -0.97, -2.02], ["Ti", -2.05, -0.87, -2.03], ["Sr", -0.06, -3.01, 0.06], ["Ti", -2.04, -0.87, 2.05], ["O", 2.12, 1.19, 1.99], ["O", -2.0, 1.18, -2.12], ["O", -2.15, 1.19, 2.16], ["O", -2.07, 3.11, 0.02], ["O", -0.01, 3.12, 2.06], ["O", -1.87, -2.72, 1.85]], "+1": [["O", -1.34, -1.33, 0.01], ["O", -1.07, 0.74, -1.53], ["O", 0.75, -1.06, -1.53], ["O", -1.05, 0.74, 1.56], ["O", 0.74, -1.09, 1.54], ["Ti", -1.29, -1.29, -2.05], ["Ti", -1.28, -1.28, 2.07], ["O", -1.12, 2.97, 0.0], ["O", 3.0, -1.12, 0.01], ["Sr", 0.72, -3.24, -0.02], ["Sr", -3.24, 0.73, 0.0], ["Ti", 2.68, -1.19, 1.86], ["Ti", -1.21, 2.69, 1.86], ["Ti", 2.68, -1.21, -1.93], ["O", 2.74, 0.75, 2.1], ["Ti", -1.22, 2.69, -1.94]], "0": [["O", -1.58, -0.62, 1.21], ["O", 1.58, 1.21, -0.62], ["O", -1.57, 1.24, -0.61], ["O", 1.58, -0.62, 1.23], ["O", 0.0, 1.57, 1.6], ["Ti", 1.97, 1.42, 1.42], ["Ti", -1.99, 1.41, 1.42], ["O", 0.01, -2.85, 1.27], ["O", 0.01, 1.25, -2.86], ["O", -2.1, -0.62, -2.6], ["Sr", 0.0, 3.37, -0.56], ["O", -2.08, -2.65, -0.62], ["Sr", 0.0, -0.58, 3.38], ["Ti", -1.89, 1.35, -2.52], ["Ti", 1.9, 1.32, -2.53], ["O", 2.11, -2.63, -0.63]]}}}, "notes": {"on all the methods": ["The perfect crystal gains by a distortion that a defect or a carrier set off in another calculation, so it is probably unstable at 0 K. These numbers count from the undistorted form, and a state whose cell has taken up that distortion comes out too low.", "Charges from +4 to 0 were calculated, in a supercell of 60 atoms whose images lie 9.6 Å apart. There, at one mean-value k-point, away from Γ, VASP relaxed 107 defect structures with PBEsol, and then, with r²SCAN, the best at each charge that the defect held. A relaxation stops, often at its first step in the second functional, once it is predicted to gain under 4 meV more in the first or 8 meV in the second (16 after its first step), and that gain is counted. One that runs out of steps may have up to 50 meV left. The size correction (after Kumagai and Oba) uses a static permittivity taken as over 200. In our DFT code's perturbation theory with r²SCAN a polar vibration is imaginary, at 91i cm⁻¹, so the crystal has no static permittivity of its own, and that vibration is taken as real and very soft. Of the structures in PBEsol, 60 began from random distortions, at charges of +4, +3, +2, +1 and 0, and one of these came to no usable end. Where PBEsol left other forms near the best there, the lowest few were relaxed in r²SCAN too. Last, three in PBEsol began from the best structure of a nearby charge. That stage, with its finds carried to nearby charges, lowered the first supercell's own state by 0.33 eV at +4 and 0.20 eV at +3. Since the first supercell's size can decide between close structures, one more of them, at a charge of 0, was relaxed in r²SCAN in a larger one too. No clearly lower state came of that.", "Only the nearest neighbours are listed, so longer bonds may be left out.", "Every value leaves out spin–orbit coupling, which in r²SCAN narrows the host's gap by 0.02 eV (1%).", "The host was relaxed with its symmetry kept. On a coarser k-mesh that both codes took, VASP's gap with the supercell's PAW files differs from our DFT code's in HSE06 by −0.077 eV (−2.3%), and in DD-RSH-CAM by −0.089 eV (−2.1%). The conduction-band bottom is set by our DFT code's gap, so depths below it from VASP's cells would change by as much against VASP's own.", "DD-RSH-CAM's share of exact exchange comes from the electronic permittivity in r²SCAN, and wasn't made self-consistent. Fitted to the screening in the random-phase approximation on r²SCAN's bands, its inverse range is 1.43 Å⁻¹.", "The search can still miss a lower structure. In 91 settled defects of a random sample, twelve further random starting structures at each charge that they held lowered the least energy at some Fermi level by over 0.1 eV in 11, in r²SCAN's first supercell. The median of those falls was 0.4 eV (17% of the gap), and the largest 1.9 eV. Counting unstable charges too, 27 of 424 states fell by over 0.1 eV. This record's values include no such further random structures.", "At a charge of +4 and +3, the stage with random starts replaced the search's earlier state, for a gain of under 0.5 eV. That earlier state didn't go on to any larger supercell or hybrid, where it could be the lower. ", "To scale any error here, 0.1 eV is 3% of this crystal's gap in HSE06. The tests and other runs of ours that the methods' notes cite mostly used earlier builds of the programs."], "on r²SCAN": ["Aligned by the mean electrostatic potential, HSE06's valence-band top lies 0.70 eV below r²SCAN's, and its conduction-band bottom 0.39 eV above r²SCAN's, whose gap is 2.24 eV with the supercell's settings. Unless it is said below, a deep level stays put while those edges move, so its depth changes by that edge's shift.", "With r²SCAN, VASP also relaxed the states that are stable or nearly so in a larger supercell, of 130 atoms whose images lie 12.4 Å apart, and corrected them likewise. That changed their energies by +0.19 eV at +4, +0.08 eV at +3, −0.22 eV at +2, −0.13 eV at +1 and −0.08 eV at 0. The results include those changes, while the structures and the relaxation that follows a capture are the first cell's. Any other charge takes the change of the nearest one that was repeated. Counting from the valence-band top, the first cell alone gave (+4/+3) at 0.60 eV; (+3/+1) at 1.37 eV; (+1/0) at 3.07 eV. A still larger cell might move (+4/+3), (+3/+1) and the formation energy by up to as much again, either way.", "The level (+3/+1) takes more than one electron at once (negative U), and there the charge +2 lies 0.14 eV higher.", "At a charge of +4, it has 5 O at 1.54 to 1.85 Å, where Sr had 12 O at 2.76 Å (of which 7 O are now 3.15 to 3.86 Å away), and lies 1.2 Å off the site, and one O atom has moved 2.7 Å towards the defect's site. At a charge of +3, with one unpaired electron and 82% of the atoms' spin on one Cr, it has 5 O at 1.54 to 1.89 Å, where Sr had 12 O at 2.76 Å (of which 7 O are now 3.14 to 3.83 Å away), and lies 1.1 Å off the site, and one O atom has moved 2.7 Å towards the defect's site. At a charge of +1, with three unpaired electrons and 97% of the atoms' spin on one Cr, it has 5 O at 1.89 to 2.03 Å, where Sr had 12 O at 2.76 Å (of which 7 O are now 3.18 to 3.72 Å away), and lies 1.0 Å off the site. At a charge of 0, with four unpaired electrons and 93% of the atoms' spin on one Cr, it has 5 O at 2.08 to 2.24 Å, where Sr had 12 O at 2.76 Å (of which 7 O are now 3.12 to 3.53 Å away), and lies 0.9 Å off the site.", "At a charge of +3 the defect can capture an electron from the conduction-band bottom, which frees 1.93 eV. The atoms then rearrange, by 12.5 amu^½ Å in mass-weighted distance. An atom moves by 1.5 Å or more, even to the nearest copy of the final structure. Any error in HSE06's gap passes into these energies. The two charges' structures weren't found in matching places and orientations, and copies that are alike in the crystal can differ in energy in this supercell at its one k-point. So the final state was relaxed again from its copy nearest the initial structure, and ended 0.07 eV higher. This capture is at the level (+3/+2), 1.40 eV above the valence-band top and 1.93 eV below the conduction-band bottom. That isn't among the levels above, since the state at a charge of +2 misses being stable by 0.14 eV where it comes nearest. In that state, with two unpaired electrons and 91% of the atoms' spin on one Cr, it has 5 O at 1.85 to 1.98 Å, where Sr had 12 O at 2.76 Å (of which 7 O are now 3.19 to 3.77 Å away), and lies 1.1 Å off the site. With the atoms held, the captured electron's level lies near its band as the supercell's own run has that, which needn't be at the edge from which these energies count. So it may be mixed with that band's states, which would weaken the forces, and the relaxation energy, the phonons' energy, the Huang–Rhys factor, the barrier and any emission aren't settled. One pair of parabolas doesn't describe so long a move, so the phonons' energy, the Huang–Rhys factor and the barrier can't be trusted. This isn't the light of a transition within Cr's own d or f shells, which wasn't calculated. In our tests of an earlier version of this method in GaN, emission peaks were 0.15 to 0.9 eV too low, or 4 to 26% of its gap.", "At a charge of +2 and 0 at least one starting structure didn't settle, or moved atoms too far out for this cell, and is left out. Where Cr has a partly filled d or f shell, its levels are less sure, since r²SCAN misplaces such a shell. No run was made at a negative charge, since the search stops where PBEsol shows no level of the defect's own for more electrons, so such a state isn't ruled out.", "O₂ is taken as no richer than at 1000 K and 1 bar, and all else is at 0 K. With the Fermi level less than 1.65 eV above the valence-band top its energy is below zero, so it would form until it had pushed the Fermi level back.", "The level (+4/+3) lies inside r²SCAN's own valence band, and would leave the gap if it moved with that edge to HSE06's. In such a compound of Ti, HSE06's gap may be too wide as well as too narrow, and the levels' depths err with it. The edges' error also passes into the formation energies of charged states, and of those with a shallow or localised carrier.", "The chemical potentials rest on energies at 0 K in r²SCAN, by our DFT code, of the elements, the host and any competing phases, each relaxed within its symmetry and searched for lower magnetic states in small cells. Those phases were picked from lists of known and predicted crystals by earlier calculations and learned potentials' estimates, so one may have been missed. Unmeasured cells that seem to be only the host with a little of the guest weren't counted."], "on HSE06": ["Our DFT code then relaxed the perfect cell and five of the defect's structures in HSE06, on the same lattice. The perfect cell's atoms hardly moved. The valence-band top is the perfect cell's highest level, moved by HSE06's step from its k-point to the true top, and the gap of 3.3 eV is HSE06's by our DFT code.", "At each structure's end our DFT code searched for a lower electronic state, with the net spin free. The atoms were held in that search, so it can miss a state that is lower only once they have moved. For the states that count it found none more than 0.03 eV lower.", "With r²SCAN, VASP also relaxed the states that are stable or nearly so in a larger supercell, of 130 atoms whose images lie 12.4 Å apart, and corrected them likewise. That changed their energies by +0.19 eV at +4, +0.08 eV at +3, −0.22 eV at +2, −0.13 eV at +1 and −0.08 eV at 0. HSE06 wasn't run in that cell, and its energies at those charges are given the same changes. A still larger cell might move a level by up to as much again, either way. Any other charge takes the change of the nearest one that was repeated.", "As the Fermi level rises through the gap, the defect's charge goes from +3 to +1, then 0. (+3/+1) lies 1.06 eV above the valence-band top and 2.27 eV below the conduction-band bottom. It takes more than one electron at once (negative U), and there the charge +2 lies 0.24 eV higher. (+1/0) lies 2.93 eV above the valence-band top and 0.40 eV below the conduction-band bottom. No negative state was found to be stable in the gap.", "Counting from the valence-band top, the study from r²SCAN's energies, in the same gap, has (+4/+3) at 0.49 eV; (+3/+1) at 1.26 eV; (+1/0) at 3.12 eV.", "At a charge of +3, with one unpaired electron and 81% of the atoms' spin on one Cr, it has 5 O at 1.51 to 1.88 Å, where Sr had 12 O at 2.76 Å (of which 7 O are now 3.15 to 3.83 Å away), and lies 1.2 Å off the site, and one O atom has moved 2.7 Å towards the defect's site. At a charge of +1, with three unpaired electrons and 93% of the atoms' spin on one Cr, it has 5 O at 1.87 to 2.02 Å, where Sr had 12 O at 2.76 Å (of which 7 O are now 3.19 to 3.78 Å away), and lies 1.0 Å off the site. At a charge of 0, with four unpaired electrons and 90% of the atoms' spin on one Cr, it has 5 O at 2.10 to 2.24 Å, where Sr had 12 O at 2.76 Å (of which 7 O are now 3.11 to 3.58 Å away), and lies 0.8 Å off the site.", "The defect's own relaxation in HSE06 gained 0.15 eV at +4, 0.13 eV at +3, 0.11 eV at +2, 0.09 eV at +1 and 0.09 eV at 0.", "The following capture's numbers are only for information, and aren't settled, since one of its two states isn't counted as stable. At a charge of +3 the defect can capture an electron from the conduction-band bottom, which frees 2.03 eV. The atoms then rearrange, by 12.6 amu^½ Å in mass-weighted distance, and give 2.33 eV to phonons, which is more than that, so it gives off no light. Of that relaxation, 0.27 eV is the correction for the cell's size, mostly for the ions' polarisation beyond it. The motion and its forces are only those within the cell. An atom moves by 1.5 Å or more, even to the nearest copy of the final structure. Any error in HSE06's gap passes into these energies. So this capture's relaxation probably includes a step from one well to another, which one pair of parabolas doesn't describe, and no phonon energy, Huang–Rhys factor, barrier or width is given. The two charges' structures weren't found in matching places and orientations, and copies that are alike in the crystal can differ in energy in this supercell at its one k-point. So the final state was relaxed again from its copy nearest the initial structure, and ended 0.09 eV higher. The relaxation above is to the state as first found, and is unsure by at least that difference, which is 4% of it. This capture is at the level (+3/+2), 1.30 eV above the valence-band top and 2.03 eV below the conduction-band bottom. That isn't among the levels above, since the state at a charge of +2 misses being stable by 0.24 eV where it comes nearest. In that state, with two unpaired electrons and 93% of the atoms' spin on one Cr, it has 5 O at 1.82 to 1.99 Å, where Sr had 12 O at 2.76 Å (of which 7 O are now 3.21 to 3.87 Å away), and lies 1.2 Å off the site.", "At a charge of +2 and 0 at least one starting structure didn't settle, or moved atoms too far out for this cell, and is left out. Where Cr has a partly filled d or f shell, its levels are less sure, since its starting structures and spins come from semilocal functionals, and a hybrid too can misplace such a shell. No run was made at a negative charge, since the search stops where PBEsol shows no level of the defect's own for more electrons, so such a state isn't ruled out.", "In such a compound of Ti, HSE06's gap may be too wide as well as too narrow, and the levels' depths err with it."], "on DD-RSH-CAM": ["Our DFT code then relaxed the perfect cell and five of the defect's structures in DD-RSH-CAM, on the same lattice. The perfect cell's atoms hardly moved. The valence-band top is the perfect cell's highest level, moved by DD-RSH-CAM's step from its k-point to the true top, and the gap of 4.3 eV is DD-RSH-CAM's by our DFT code. DD-RSH-CAM's share of exact exchange falls from 100% at short range to 18% at long range, which is the inverse of the crystal's electronic permittivity, and is half way between at 0.3 Å. Where a band edge is made of d levels whose shell isn't full, DD-RSH-CAM's gap can be far too wide: by 1 to 3 eV in the monoxides from MnO to NiO (Liu et al., 2020, J. Phys.: Condens. Matter 32, 015502). In our tests it is 0.7 eV too wide in TiO₂, whose shell is empty, and in LiCoO₂, whose cobalt has no moment, it is 6.5 eV where HSE06 gives 4.2.", "At each structure's end our DFT code searched for a lower electronic state, with the net spin free. The atoms were held in that search, so it can miss a state that is lower only once they have moved. For the states that count it found none more than 0.03 eV lower.", "With r²SCAN, VASP also relaxed the states that are stable or nearly so in a larger supercell, of 130 atoms whose images lie 12.4 Å apart, and corrected them likewise. That changed their energies by +0.19 eV at +4, +0.08 eV at +3, −0.22 eV at +2, −0.13 eV at +1 and −0.08 eV at 0. DD-RSH-CAM wasn't run in that cell, and its energies at those charges are given the same changes. A still larger cell might move a level by up to as much again, either way. Any other charge takes the change of the nearest one that was repeated.", "As the Fermi level rises through the gap, the defect's charge goes from +3 to +1, then 0. (+3/+1) lies 0.91 eV above the valence-band top and 3.35 eV below the conduction-band bottom. It takes more than one electron at once (negative U), and there the charge +2 lies 0.25 eV higher. (+1/0) lies 3.28 eV above the valence-band top and 0.99 eV below the conduction-band bottom. No negative state was found to be stable in the gap.", "Counting from the valence-band top, the study from r²SCAN's energies, in HSE06's gap of 3.3 eV, has (+4/+3) at 0.49 eV; (+3/+1) at 1.26 eV; (+1/0) at 3.12 eV. That puts (+4/+3) 2.84 eV, (+3/+1) 2.07 eV and (+1/0) 0.21 eV below HSE06's conduction-band bottom.", "At a charge of +3, with one unpaired electron and 77% of the atoms' spin on one Cr, it has 5 O at 1.50 to 1.86 Å, where Sr had 12 O at 2.76 Å (of which 7 O are now 3.15 to 3.84 Å away), and lies 1.2 Å off the site, and one O atom has moved 2.7 Å towards the defect's site. At a charge of +1, with three unpaired electrons and 94% of the atoms' spin on one Cr, it has 5 O at 1.86 to 2.02 Å, where Sr had 12 O at 2.76 Å (of which 7 O are now 3.18 to 3.80 Å away), and lies 1.1 Å off the site. At a charge of 0, with four unpaired electrons and 92% of the atoms' spin on one Cr, it has 5 O at 2.14 to 2.25 Å, where Sr had 12 O at 2.76 Å (of which 7 O are now 3.08 to 3.55 Å away), and lies 0.8 Å off the site.", "The defect's own relaxation in DD-RSH-CAM gained 0.31 eV at +4, 0.21 eV at +3, 0.15 eV at +2, 0.11 eV at +1 and 0.13 eV at 0.", "The following capture's numbers are only for information, and aren't settled, since one of its two states isn't counted as stable. At a charge of +3 the defect can capture an electron from the conduction-band bottom, which frees 3.10 eV. The atoms then rearrange, by 12.7 amu^½ Å in mass-weighted distance, and give 2.58 eV to phonons, so the emission peaks at 0.53 eV. Of that relaxation, 0.32 eV is the correction for the cell's size, mostly for the ions' polarisation beyond it. The motion and its forces are only those within the cell. An atom moves by 1.5 Å or more, even to the nearest copy of the final structure. Any error in DD-RSH-CAM's gap passes into these energies. So this capture's relaxation probably includes a step from one well to another, which one pair of parabolas doesn't describe, and no phonon energy, Huang–Rhys factor, barrier or width is given. The two charges' structures weren't found in matching places and orientations, and copies that are alike in the crystal can differ in energy in this supercell at its one k-point. So the final state was relaxed again from its copy nearest the initial structure, and ended 0.09 eV higher. The relaxation above is to the state as first found, and is unsure by at least that difference, which is 4% of it. This capture is at the level (+3/+2), 1.16 eV above the valence-band top and 3.10 eV below the conduction-band bottom. That isn't among the levels above, since the state at a charge of +2 misses being stable by 0.25 eV where it comes nearest. In that state, with two unpaired electrons and 93% of the atoms' spin on one Cr, it has 5 O at 1.81 to 1.96 Å, where Sr had 12 O at 2.76 Å (of which 7 O are now 3.22 to 3.89 Å away), and lies 1.2 Å off the site.", "At a charge of +2 and 0 at least one starting structure didn't settle, or moved atoms too far out for this cell, and is left out. Where Cr has a partly filled d or f shell, its levels are less sure, since its starting structures and spins come from semilocal functionals, and a hybrid too can misplace such a shell. No run was made at a negative charge, since the search stops where PBEsol shows no level of the defect's own for more electrons, so such a state isn't ruled out."]}, "run_times": ["HSE06 single point, with a search for lower states, in our DFT code, 2 runs (60 atoms): 207 to 1,942 s each on 8 vCPUs (AMD EPYC, Intel Xeon).", "HSE06 relaxation, with a search for lower states, in our DFT code, 7 runs (60 atoms): 83 to 3,047 s each on 8 vCPUs (AMD EPYC, Intel Xeon).", "HSE06 band edges of the host in our DFT code (5 atoms): 6 s on 16 vCPUs (AMD EPYC).", "DD-RSH-CAM single point, with a search for lower states, in our DFT code, 2 runs (60 atoms): 386 to 5,105 s each on 8 vCPUs (AMD EPYC, Intel Xeon).", "DD-RSH-CAM relaxation, with a search for lower states, in our DFT code, 7 runs (60 atoms): 120 to 5,682 s each on 8 vCPUs (AMD EPYC, Intel Xeon).", "DD-RSH-CAM band edges of the host in our DFT code (5 atoms): 7 s on 16 vCPUs (AMD EPYC).", "HSE06 single point of a reference in our DFT code, 2 runs (1 to 2 atoms): 17 to 29 s each on 8 vCPUs (AMD EPYC).", "r²SCAN single point, with a search for lower states, in our DFT code, 5 runs (60 atoms): 43 to 297 s each on 8 vCPUs (AMD EPYC, Intel Xeon).", "r²SCAN single point of a reference in our DFT code, 2 runs (1 to 2 atoms): 3 to 8 s each on 8 vCPUs (AMD EPYC).", "G₀W₀ of the host in our DFT code (5 atoms): 16 s on 16 vCPUs (Intel Xeon).", "G₀W₀ of a doped supercell in our DFT code (60 atoms): 36 s on 16 vCPUs (AMD EPYC)."]}